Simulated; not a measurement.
{"material": "amorphous SiO₂/largely crystalline HfO₂ with an oxide layer of Al, at 10.9×10¹⁴ cations/cm²", "family": "thinner and thicker dipole layers between amorphous silica and largely crystalline hafnia", "design": {"dopant": "Al", "codopant": null, "share": 50, "cations": 12}, "added_cations_1e14_per_cm2": {"Al": 10.88}, "method": "Learned potentials made this structure. NEP89 quenched the two films, and PET-MAD relaxed them, and then, with every mass set to 25 u, melted the middle of the stack at 5000 K, held it at 3200 K for 4.5 ps, cooled it to 1400 K in 9 ps and then to 100 K, and relaxed it. r²SCAN at 500 eV (PAW, Γ point, dipole correction) then relaxed it for up to 12 steps, towards 0.12 eV/Å. Atoms tagged 0 stayed where the potentials put them, and those tagged 2 moved as one body. The undoped stacks' and crystalline oxides' values were calculated beforehand in the DFT code, with the same PAW files. A threshold shift is the vacuum step of a blank, which is the same stack with a layer of HfO₂, less this stack's. The blank's layer has as many cations as this one. What HSE06 adds to the blank is taken from a blank with eight. No cell was tested for whether bonds still join the silica to the hafnia.", "check_against_measurements": "At this dose the method failed its check. With La, Al and Y, mean shifts from the blank were 0.37 V off, where predicting no shift gives 0.29, though the three came out in the measured order. From the stack with no layer, which wasn't the check's zero, they were 0.20 V off. The measured values were interpolated or scaled from other doses, and the other elements and quantities are unchecked at this one. Measured with Al alone, in other stacks: +40 mV for each 10¹⁴/cm² (Suarez-Segovia et al., IEEE Electron Device Letters), and +0.12 V for 0.56 nm of its oxide (Zheng et al., IEEE Transactions on Electron Devices, 2022).", "limits": "There is no silicon channel, gate metal or fixed charge, and the layer was put at the interface by hand. The potentials have no explicit long-range electrostatics. PET-MAD's energies favour large dipoles more than r²SCAN's do, so it probably exaggerates differences between layers. The slab's free faces can set its gap. The melt's height is fixed by an assumed volume for each oxide, which the added thickness mostly repeats.", "note": "This is one small glass. Its step scatters from glass to glass by 0.6 to 1.2 V, depending on the layer, so only the mean of many is a prediction. A state's shares are as the DFT code divides it among the atoms, and another division would give other shares.", "zero_of_the_shifts": "The blank only adds HfO₂ to HfO₂, which should shift nothing, yet its vacuum step lies 0.41 ± 0.05 V from that of the stack with no layer, for an unknown cause. So the zero of these shifts is unsure by about that much, and those from the blank were mostly more negative than the measured ones.", "threshold_shift_of_all_cells_V": {"mean": 0.295, "standard_error": 0.088, "cells": 125, "mean_from_the_stack_with_no_layer": 0.718}, "r2SCAN": {"vacuum_step_hafnia_less_silica_eV": -1.591, "slab_gap_eV": 3.941, "highest_filled_state_shares": {"Si": 0.0, "O": 0.95, "Hf": 0.05, "Al": 0.0}, "lowest_empty_state_shares": {"Si": 0.0, "O": 0.45, "Hf": 0.55, "Al": 0.0}, "threshold_shift_V": 0.329, "largest_force_left_eV_per_angstrom": 0.067, "dopants": {"Al": {"effective_coordination_number": 3.86, "oxygen_bond_angstrom": 1.782, "share_of_its_oxygens_on_Si": 0.45, "share_of_its_oxygens_on_Hf": 0.45}}, "Si_O_Si_bridges": 40, "oxygens_on_one_Si": 16, "O_O_bonds": 0}, "structure_from_the_learned_potentials": {"cell_angstrom": [10.5, 10.5, 30.0], "elements": "Si Si O O Si O Si O Si Si O O O O O O Si O O Si O O Si O O O O O Si O O O O Si O O Si Si O O Si O Si Si O O Si Si O O O O O O Si O O O O O O O Si O O Si O Si Si O O Si O O O Hf Hf O Hf Hf O Hf Hf O O O O O O Hf O O O O O O O O O Hf Hf O O O Hf Hf O O O Hf O O O O Hf O Hf O O Hf Hf O Hf Hf Hf Hf O O O O O Hf O Hf O O O O O Hf O O O Hf O Al O Al Al O O Al O O Al O Al O O O O O O Al Al O O O Al Al O Al Al O", "tags": "101011110001111000100001101100000001100111100011101010011100011000010001112212221112122122111221222121121112122221211122121121211122221121211122111111111111111111111111111111", "positions_angstrom": [[3.556, 2.979, 15.713], [3.743, 7.962, 6.427], [9.576, 0.372, 14.207], [6.683, 7.696, 8.322], [10.256, 5.157, 11.027], [1.288, 7.936, 9.713], [5.921, 9.762, 12.371], [2.727, 5.645, 9.485], [7.82, 4.75, 7.48], [2.595, 2.684, 7.756], [5.491, 1.182, 6.593], [5.42, 8.229, 12.629], [4.54, 6.524, 15.674], [4.897, 0.182, 13.187], [5.875, 9.985, 10.756], [7.615, 5.301, 8.998], [2.109, 6.927, 8.736], [10.08, 1.79, 8.593], [6.302, 6.614, 10.789], [6.416, 6.373, 9.206], [4.412, 10.348, 8.555], [3.906, 3.559, 8.076], [4.159, 0.345, 7.019], [7.795, 7.11, 13.0], [5.434, 5.746, 13.183], [9.396, 4.462, 7.316], [5.402, 2.766, 12.575], [4.177, 1.413, 10.651], [6.806, 7.455, 6.71], [1.114, 6.364, 7.604], [6.284, 1.548, 9.09], [2.072, 2.208, 9.192], [2.573, 7.153, 5.575], [4.028, 4.717, 9.196], [5.128, 5.672, 8.544], [0.375, 3.894, 10.197], [10.144, 7.849, 9.778], [6.64, 1.864, 7.524], [7.368, 5.939, 6.454], [0.727, 5.88, 12.159], [1.226, 1.893, 12.578], [2.302, 3.965, 15.729], [0.36, 9.906, 14.264], [9.496, 8.738, 6.782], [3.752, 9.564, 6.127], [1.523, 3.654, 7.083], [4.151, 2.721, 11.582], [0.569, 2.345, 9.772], [4.3, 4.043, 10.642], [0.493, 5.216, 5.387], [8.968, 4.587, 11.807], [6.892, 3.44, 7.247], [4.209, 2.69, 17.143], [9.544, 8.254, 8.343], [1.056, 6.641, 6.012], [9.848, 6.277, 9.966], [9.444, 8.678, 10.949], [0.537, 1.474, 11.159], [3.296, 7.754, 7.991], [2.926, 1.389, 6.866], [8.011, 1.134, 7.127], [10.377, 8.46, 13.484], [5.388, 5.456, 14.78], [10.473, 7.84, 5.83], [5.292, 7.533, 6.094], [9.605, 1.288, 7.099], [10.063, 10.273, 6.717], [5.202, 0.556, 9.772], [0.107, 3.94, 6.379], [7.954, 8.522, 6.24], [10.096, 2.412, 5.99], [6.233, 6.891, 12.355], [5.896, 2.325, 21.002], [5.898, 5.72, 20.875], [1.909, 4.037, 22.796], [8.629, 0.536, 24.178], [8.693, 1.71, 15.404], [4.627, 7.542, 22.603], [3.382, 0.539, 24.188], [6.043, 2.288, 23.077], [8.481, 7.818, 15.672], [10.286, 7.578, 20.12], [1.877, 1.051, 19.78], [9.88, 4.041, 22.592], [2.769, 4.626, 20.233], [9.879, 0.539, 22.596], [4.678, 2.292, 24.554], [4.171, 5.597, 18.355], [4.628, 0.542, 22.6], [0.796, 5.789, 23.078], [9.122, 5.526, 17.074], [5.872, 0.596, 18.614], [6.557, 1.641, 15.49], [9.877, 7.54, 22.593], [1.908, 7.54, 22.798], [9.106, 0.402, 16.909], [9.926, 2.291, 24.552], [7.486, 9.29, 24.602], [7.486, 5.784, 24.607], [6.065, 2.136, 17.495], [6.043, 9.289, 23.08], [9.878, 8.145, 18.056], [10.196, 2.927, 16.211], [2.236, 2.289, 24.613], [9.821, 1.93, 18.187], [8.67, 10.318, 21.024], [0.489, 5.865, 20.932], [2.237, 9.289, 24.612], [0.809, 2.176, 21.046], [3.381, 7.539, 24.189], [7.158, 0.538, 22.786], [4.628, 4.046, 22.602], [1.908, 0.539, 22.799], [3.604, 2.087, 20.036], [0.795, 2.288, 23.081], [8.754, 1.068, 19.658], [7.976, 4.692, 18.535], [8.479, 6.237, 19.729], [9.927, 9.285, 24.552], [8.632, 7.535, 24.179], [0.767, 4.017, 20.197], [7.485, 2.286, 24.601], [5.022, 0.588, 20.386], [6.684, 7.455, 20.126], [0.794, 9.288, 23.081], [0.581, 4.78, 16.295], [7.158, 4.039, 22.787], [4.991, 7.987, 19.155], [1.21, 2.616, 18.653], [6.831, 6.867, 17.925], [7.155, 7.536, 22.794], [3.381, 4.038, 24.188], [9.927, 5.786, 24.549], [8.631, 4.036, 24.177], [0.694, 0.188, 18.376], [9.444, 3.67, 19.361], [4.678, 5.789, 24.564], [7.961, 3.088, 13.994], [2.235, 5.789, 24.608], [4.741, 4.015, 20.335], [0.223, 9.432, 20.912], [8.44, 8.56, 20.201], [4.68, 9.291, 24.558], [6.041, 5.786, 23.085], [6.911, 5.453, 15.259], [3.398, 0.087, 14.065], [8.014, 2.79, 17.346], [2.98, 7.652, 15.556], [9.357, 3.936, 13.322], [1.536, 6.589, 15.157], [3.409, 1.597, 14.944], [0.534, 6.683, 13.681], [1.986, 7.486, 19.427], [1.526, 0.382, 13.413], [10.349, 9.65, 17.224], [6.315, 9.486, 20.986], [8.55, 7.223, 17.283], [4.892, 3.863, 14.938], [3.463, 8.085, 17.218], [3.068, 8.955, 14.471], [0.774, 9.518, 15.755], [2.69, 2.575, 12.358], [0.237, 2.86, 13.404], [8.751, 8.702, 12.512], [8.21, 6.455, 14.681], [3.276, 10.042, 19.801], [9.74, 5.471, 14.38], [6.149, 3.787, 18.798], [4.969, 6.949, 17.583], [3.312, 8.529, 18.951], [7.478, 9.837, 12.798], [2.567, 5.855, 18.958], [6.182, 2.681, 14.076], [1.129, 5.212, 18.151]]}, "structure_after_r2SCAN": {"cell_angstrom": [10.5, 10.5, 30.0], "elements": "Si Si O O Si O Si O Si Si O O O O O O Si O O Si O O Si O O O O O Si O O O O Si O O Si Si O O Si O Si Si O O Si Si O O O O O O Si O O O O O O O Si O O Si O Si Si O O Si O O O Hf Hf O Hf Hf O Hf Hf O O O O O O Hf O O O O O O O O O Hf Hf O O O Hf Hf O O O Hf O O O O Hf O Hf O O Hf Hf O Hf Hf Hf Hf O O O O O Hf O Hf O O O O O Hf O O O Hf O Al O Al Al O O Al O O Al O Al O O O O O O Al Al O O O Al Al O Al Al O", "tags": "101011110001111000100001101100000001100111100011101010011100011000010001112212221112122122111221222121121112122221211122121121211122221121211122111111111111111111111111111111", "positions_angstrom": [[3.547, 2.892, 15.684], [3.743, 7.962, 6.427], [9.584, 0.298, 14.15], [6.683, 7.696, 8.322], [10.263, 5.128, 11.009], [1.286, 7.934, 9.713], [5.917, 9.714, 12.358], [2.728, 5.645, 9.486], [7.82, 4.75, 7.48], [2.595, 2.684, 7.756], [5.491, 1.182, 6.593], [5.407, 8.186, 12.62], [4.532, 6.409, 15.669], [4.896, 0.132, 13.181], [5.875, 9.968, 10.75], [7.615, 5.301, 8.998], [2.109, 6.927, 8.736], [10.08, 1.79, 8.593], [6.303, 6.601, 10.789], [6.416, 6.373, 9.206], [4.412, 10.348, 8.555], [3.906, 3.559, 8.076], [4.159, 0.345, 7.019], [7.777, 7.047, 13.005], [5.415, 5.696, 13.171], [9.396, 4.462, 7.316], [5.402, 2.724, 12.551], [4.167, 1.392, 10.64], [6.806, 7.455, 6.71], [1.114, 6.364, 7.604], [6.284, 1.548, 9.09], [2.072, 2.208, 9.192], [2.573, 7.153, 5.575], [4.028, 4.717, 9.196], [5.128, 5.672, 8.544], [0.381, 3.859, 10.202], [10.144, 7.822, 9.77], [6.64, 1.864, 7.524], [7.368, 5.939, 6.454], [0.736, 5.827, 12.147], [1.236, 1.829, 12.558], [2.307, 3.894, 15.695], [0.367, 9.836, 14.223], [9.496, 8.738, 6.782], [3.752, 9.564, 6.127], [1.523, 3.654, 7.083], [4.143, 2.701, 11.566], [0.573, 2.318, 9.77], [4.29, 4.032, 10.641], [0.493, 5.216, 5.387], [8.97, 4.559, 11.786], [6.892, 3.44, 7.247], [4.2, 2.586, 17.111], [9.544, 8.254, 8.343], [1.056, 6.641, 6.012], [9.874, 6.243, 9.938], [9.425, 8.616, 10.957], [0.547, 1.42, 11.14], [3.296, 7.754, 7.991], [2.926, 1.389, 6.866], [8.011, 1.134, 7.127], [10.38, 8.384, 13.468], [5.383, 5.36, 14.757], [10.473, 7.84, 5.83], [5.292, 7.533, 6.094], [9.605, 1.288, 7.099], [10.063, 10.273, 6.717], [5.207, 0.548, 9.769], [0.107, 3.94, 6.379], [7.954, 8.522, 6.24], [10.096, 2.412, 5.99], [6.222, 6.846, 12.356], [5.882, 2.24, 20.955], [5.9, 5.624, 20.829], [1.878, 3.95, 22.749], [8.597, 0.449, 24.131], [8.697, 1.634, 15.357], [4.596, 7.455, 22.556], [3.35, 0.451, 24.141], [6.011, 2.201, 23.03], [8.473, 7.722, 15.657], [10.287, 7.495, 20.071], [1.873, 0.969, 19.733], [9.848, 3.954, 22.545], [2.742, 4.533, 20.208], [9.847, 0.452, 22.549], [4.646, 2.205, 24.507], [4.17, 5.483, 18.361], [4.596, 0.455, 22.553], [0.764, 5.701, 23.031], [9.112, 5.434, 17.033], [5.874, 0.518, 18.566], [6.564, 1.556, 15.441], [9.845, 7.453, 22.546], [1.877, 7.453, 22.751], [9.103, 0.314, 16.854], [9.895, 2.204, 24.505], [7.455, 9.202, 24.555], [7.454, 5.697, 24.56], [6.064, 2.049, 17.446], [6.011, 9.201, 23.033], [9.884, 8.058, 18.01], [10.2, 2.85, 16.178], [2.204, 2.202, 24.566], [9.823, 1.84, 18.142], [8.647, 10.228, 20.977], [0.462, 5.777, 20.892], [2.205, 9.202, 24.565], [0.801, 2.082, 21.003], [3.349, 7.452, 24.142], [7.126, 0.451, 22.739], [4.596, 3.959, 22.555], [1.876, 0.452, 22.752], [3.598, 2.008, 19.988], [0.764, 2.201, 23.034], [8.759, 0.98, 19.626], [7.973, 4.591, 18.492], [8.485, 6.15, 19.668], [9.896, 9.198, 24.505], [8.6, 7.448, 24.132], [0.741, 3.926, 20.173], [7.453, 2.199, 24.554], [5.02, 0.509, 20.332], [6.687, 7.365, 20.093], [0.763, 9.201, 23.034], [0.578, 4.703, 16.25], [7.127, 3.952, 22.74], [4.98, 7.88, 19.14], [1.205, 2.536, 18.624], [6.817, 6.772, 17.892], [7.123, 7.449, 22.747], [3.349, 3.951, 24.142], [9.895, 5.699, 24.502], [8.599, 3.949, 24.13], [0.682, 0.108, 18.326], [9.434, 3.572, 19.313], [4.646, 5.702, 24.517], [7.963, 3.004, 13.936], [2.203, 5.702, 24.562], [4.716, 3.936, 20.266], [0.21, 9.341, 20.87], [8.434, 8.479, 20.133], [4.648, 9.204, 24.511], [6.009, 5.699, 23.038], [6.91, 5.345, 15.227], [3.396, 0.003, 14.048], [8.016, 2.695, 17.293], [2.988, 7.551, 15.537], [9.358, 3.864, 13.279], [1.536, 6.511, 15.132], [3.377, 1.509, 14.922], [0.536, 6.616, 13.664], [1.98, 7.39, 19.405], [1.539, 0.307, 13.379], [10.343, 9.565, 17.178], [6.309, 9.409, 20.938], [8.544, 7.129, 17.266], [4.89, 3.768, 14.914], [3.448, 7.96, 17.205], [3.098, 8.875, 14.48], [0.779, 9.455, 15.716], [2.683, 2.546, 12.344], [0.233, 2.785, 13.384], [8.739, 8.636, 12.519], [8.206, 6.363, 14.667], [3.281, 9.961, 19.745], [9.739, 5.396, 14.35], [6.146, 3.68, 18.742], [4.961, 6.838, 17.574], [3.307, 8.433, 18.93], [7.469, 9.774, 12.795], [2.551, 5.754, 18.929], [6.191, 2.602, 14.038], [1.122, 5.129, 18.107]]}, "run_times": ["melt and quench of 2 cells with the learned potential PET-MAD, 64 runs (174 atoms): 3,056 to 6,190 s each on 4 vCPUs (AMD EPYC).", "r²SCAN relaxation, 128 runs (174 atoms): 103 to 1,002 s each on 16 vCPUs (AMD EPYC, Intel Xeon).", "HSE06 single point, 4 runs (174 atoms): 357 to 930 s each on 16 vCPUs (AMD EPYC, Intel Xeon)."]}